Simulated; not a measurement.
{"formula": "Sr2CaTi3O9", "space_group": "Pm", "property": "refractive index and optical absorption", "method": {"name": "r²SCAN by independent particles, moved to HSE06's gap, without excitons, local fields, phonons or spin–orbit coupling", "program": "dft", "known_error": "In our tests on 54 crystals with direct gaps over 1.2 eV, it missed the refractive index measured below the gap by 3% on average, while Abbe numbers were about a quarter too high, and absorption near the edge was often only half the measured."}, "notes": ["The onsets share the error of HSE06's gap. In our tests on 25 oxides of early transition metals to which it gave 2 to 4 eV, HSE06 missed the measured gap, mostly an edge of absorption, by 0.4 eV on average, and was usually too wide.", "The remaining notes are on the crystal's structure and ground state.", "The gap in r²SCAN is typically 20 to 30% too narrow, by our tests."], "values": {"refractive_index_at_long_wavelengths": 2.21, "electronic_permittivity": 4.86, "refractive_index_at_589_nm": 2.29, "refractive_index_at_589_nm_by_polarisation": {"at 20° from c": 2.27, "along b": 2.29, "at 20° from a": 2.3}, "birefringence_at_long_wavelengths": 0.023, "birefringence_at_589_nm": 0.027, "abbe_number": 20, "onset_of_direct_absorption_at_1_per_μm_eV": 4.03, "onset_above_band_gap_eV": 0.33, "onset_of_direct_absorption_at_10_per_μm_eV": 4.31, "direct_absorption_at_589_nm_per_μm": 0, "efficiency_of_an_ideal_solar_cell_0.5_μm_thick_by_direct_absorption_percent": 0.1}, "structure": {"cell": {"a": 5.505, "b": 23.207, "c": 5.51, "beta": 90.13}, "sites": [["Sr", "1a", 0, 0, 0], ["Sr", "1a", 0.5006, 0, 0.5041], ["Sr", "2c", 0.0015, 0.334, 1.0004], ["Sr", "2c", 0.0055, 0.1672, 0.0162], ["Sr", "2c", 0.5019, 0.3328, 0.5019], ["Ca", "1b", 0.0068, 0.5, 0.0478], ["Ca", "1b", 0.4974, 0.5, 0.5475], ["Ca", "2c", 0.4984, 0.1668, 0.5335], ["Ti", "2c", 0.5025, 0.0846, 0.0165], ["Ti", "2c", 0.5023, 0.2499, 0.0145], ["Ti", "2c", 0.5066, 0.419, 0.024], ["Ti", "2c", 0.9967, 0.4186, 0.5229], ["Ti", "2c", 0.9981, 0.0841, 0.5131], ["Ti", "2c", 0.9992, 0.2502, 0.513], ["O", "1a", 0.0429, 0, 0.4892], ["O", "1a", 0.4657, 0, 0.0147], ["O", "1b", 0.5698, 0.5, 0.9794], ["O", "1b", 0.9382, 0.5, 0.4888], ["O", "2c", 0.0464, 0.3345, 0.4963], ["O", "2c", 0.2239, 0.4282, 0.7799], ["O", "2c", 0.2438, 0.0896, 0.7629], ["O", "2c", 0.2492, 0.2438, 0.7582], ["O", "2c", 0.2752, 0.2397, 0.2669], ["O", "2c", 0.2796, 0.0949, 0.2713], ["O", "2c", 0.286, 0.4298, 0.2798], ["O", "2c", 0.4621, 0.3343, 0.0109], ["O", "2c", 0.547, 0.1671, 0.9762], ["O", "2c", 0.7279, 0.4092, 0.7234], ["O", "2c", 0.7436, 0.0755, 0.7356], ["O", "2c", 0.7487, 0.2586, 0.7407], ["O", "2c", 0.7706, 0.256, 0.2371], ["O", "2c", 0.7747, 0.0789, 0.2321], ["O", "2c", 0.7823, 0.4113, 0.2224], ["O", "2c", 0.95, 0.1671, 0.5083]], "relaxed_in": "r²SCAN", "starting_structure": "a calculated one from the Alexandria database"}, "ground_state": {"method": "r²SCAN", "program": "dft", "energy_above_hull_meV_per_atom": 11, "magnetic_order": "none"}, "notes_on_the_results": {"notes": ["Every transition is moved up by 1.11 eV, which makes the least direct gap 3.73 eV, as in HSE06. The band gap in HSE06 is 3.71 eV, and without phonons nothing is absorbed between the two. The calculated cell is nearly 3 copies of a smaller one, whose bands it folds together, so the least direct gap here may be an indirect gap of that smaller cell.", "The transition across r²SCAN's least direct gap, at Γ in this cell's folded zone, is weak: its Kane energy 2|p|²/m is 0.01 eV, as a mean over polarisations. That is summed over the 4 transitions within about 0.03 eV of the lowest. The first transition at that point whose mean Kane energy is 1 eV or more lies 0.38 eV higher.", "Direct absorption that is under 1 per μm, but can still matter in a thick piece, begins at the least direct gap of 3.73 eV.", "Some polarisation reaches 1 per μm at 4.00 eV, and at 4.11 eV all of them do, a spread of 0.11 eV. The first polarisation lies at 37° from a and the last at 31° from c, 85° apart.", "Up to 11 eV, the mean ε₂, smoothed by 0.1 eV, has peaks of 9.0 at 5.9 eV and 4.8 at 9.3 eV."]}, "run_times": {"this_property": ["HSE06 single point with band energies (60 atoms, 15 k-points, bands at 8 k-points): 1.9 min on 32 vCPUs (Intel Xeon).", "r²SCAN single point with independent-particle optics (60 atoms, 24 k-points, 12-point k-mesh for the optics, 520 bands, k·p interpolation between the k-points): 1.8 min on 16 vCPUs (AMD EPYC).", "r²SCAN single point with independent-particle optics (60 atoms, 24 k-points, 1 k-point for the optics, 208 empty bands): 2.1 min on 16 vCPUs (Intel Xeon).", "Together these used 2.1 vCPU-hours."]}}